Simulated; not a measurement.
{"formula": "ScZrTi2Bi2", "space_group": "I4mm", "property": "altermagnetism and spin splitting", "method": {"name": "r²SCAN", "program": "dft", "known_error": "Its classing of a given order agreed with a second analysis for all 137 antiferromagnets in our tests, so it is as sure as the calculated order and structure."}, "notes": ["The values leave out spin–orbit coupling.", "The remaining notes are on the crystal's structure and ground state.", "r²SCAN can give a metal moments that are too large, or that the real one lacks, and can choose the wrong order."], "caution": "The crystal's structure or ground state is in some doubt; see the notes after the results.", "values": {"is_altermagnet": false, "largest_spin_moment_within_a_sphere_μB": 0.87, "best_other_order_less_best_altermagnet_meV_per_magnetic_atom": -70}, "structure": {"cell": {"a": 4.122, "c": 15.632}, "sites": [["Sc", "2a", 0, 0, 0], ["Zr", "2a", 0, 0, 0.3449], ["Ti", "4b", 0, 0.5, 0.1744], ["Bi", "2a", 0, 0, 0.5386], ["Bi", "2a", 0, 0, 0.8089]], "relaxed_in": "r²SCAN", "starting_structure": "a calculated one from the Open Quantum Materials Database"}, "ground_state": {"method": "r²SCAN", "program": "dft", "energy_above_hull_meV_per_atom": 55, "magnetic_order": "antiferromagnetic"}, "notes_on_the_results": {"notes": ["In the calculated order, spins are opposed in 1/4 of the Ti–Ti pairs at 2.91 Å and in half at 4.12 Å. The real crystal's pattern can be another.", "It isn't an altermagnet, since a translation takes one spin's atoms to the other's, which makes the two spins' bands the same at every k-point. Of the orders that were searched, the best altermagnet lies 70 meV per Ti higher. That compares the best order of each sort on the structure and k-points of the search's rougher runs, and so leaves out what each gains by relaxing.", "The remaining notes are on the crystal's structure and ground state.", "In its magnetic order, a distortion shifts atoms by up to 0.03 Å, which is averaged out in the structure that is given."]}}